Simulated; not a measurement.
{"formula": "Mg2SiO4", "space_group": "Pnma", "property": "an insulator's gap by GW with its levels iterated, and r²SCAN's screening held", "method": {"name": "evGW₀, starting from the crystal as relaxed in r²SCAN", "program": "VASP 6.6.1; our DFT code", "as_run": ["evGW₀, by VASP on top of our DFT code's G₀W₀, on the structure that r²SCAN relaxed in our DFT code, without spin–orbit coupling or phonons. The levels in G are iterated, while the orbitals and the screening stay r²SCAN's."], "by_quantity": ["band gap, least direct gap: evGW₀"], "in_general": "The quasiparticle levels are put back into the Green's function until they reproduce themselves, while the orbitals and the screening stay r²SCAN's. That suits s and p semiconductors, and fails where r²SCAN's bands are poor. Spin–orbit coupling and phonons are left out. On nine simple solids it missed measured gaps, with phonons' effect removed, by 0.1 eV on average and 0.4 at worst. Our DFT code calculates the first step and VASP the further cycles. Our own scripts extrapolate the first step in plane waves and k-points, add the cycles' change, and interpolate onto denser bands."}, "notes": ["evGW₀, by VASP on top of our DFT code's G₀W₀, on the structure that r²SCAN relaxed in our DFT code, without spin–orbit coupling or phonons. The levels in G are iterated, while the orbitals and the screening stay r²SCAN's."], "structure": {"cell": {"a": 10.183, "b": 5.974, "c": 4.752}, "sites": [["Mg", "4a", 0, 0, 0], ["Mg", "4c", 0.2233, 0.25, 0.4911], ["Si", "4c", 0.4062, 0.25, 0.9259], ["O", "4c", 0.0535, 0.25, 0.722], ["O", "4c", 0.4084, 0.25, 0.266], ["O", "8d", 0.163, 0.5326, 0.2765]], "relaxed_in": "r²SCAN", "starting_structure": "a measured one from the Crystallography Open Database"}, "values": {"band_gap_by_evGW₀_in_eV": 8.74, "least_direct_gap_by_evGW₀_in_eV": 8.74}, "notes_on_the_results": {"notes": ["Band gap by evGW₀: 8.74 eV, direct, at Γ.", "Between the two edge states r²SCAN gives a gap of 5.66 eV, one step of GW from it gives 8.39 and evGW₀ gives 8.74.", "One step keeps only the share Z of the correction, 0.81 at the top and 0.87 at the bottom, and iterating the levels restores part of the rest.", "Convergence: the first step is our DFT code's, extrapolated in its k-mesh and basis, with a remainder that is fitted to higher cutoffs in small cells. What the cycles add to it is VASP's, on 8 k-points with the screening cut off at 100 eV. The numerical error is about ±0.11 eV, its largest part from the first step's extrapolations."], "on_the_method": {"caveats": ["The numerical error is about ±0.11 eV, its largest part from the first step's extrapolations."], "uncertainty_of_the_calculation": {"band gap": "0.11 eV"}}}, "run_times": {"this_calculation": ["Our DFT code, G₀W₀@r²SCAN quasiparticle energies with their ground state, 4 runs (28 atoms): from 76 s (2 k-points, 753 bands, 100 eV screening cutoff) to 7.3 min (2 k-points, 1,487 bands, 165 eV screening cutoff) on 4 vCPUs (Intel Xeon), summing to 18 min.", "Our DFT code, G₀W₀@r²SCAN quasiparticle energies with their ground state, 2 runs (28 atoms): 4.2 min (24 k-points, 753 bands, 100 eV screening cutoff) and 7.6 min (2 k-points, 2,848 bands, 260 eV screening cutoff) on 16 vCPUs (AMD EPYC).", "Our DFT code, r²SCAN single point with band energies (28 atoms, 36 k-points, bands at 7 k-points): 15 s on 4 vCPUs (Intel Xeon)."]}}